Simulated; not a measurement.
{"formula": "Sc2Cu3Au", "space_group": "P4mm", "property": "plasma frequency and Fermi velocity", "method": {"name": "r²SCAN", "program": "The DFT code and BoltzTraP2 26.3.1", "known_error": "In our tests on 28 metals, its plasma frequencies missed the measured ones by 13% in the median and were mostly too high, most of all in the magnets Fe and FeSn, at 1.7 and 2.6 times the measured."}, "notes": ["BoltzTraP2 interpolated the bands from 495 irreducible k-points. The sums over the Fermi surface are at 300 K, without spin–orbit coupling. The plasma frequency is Drude's, unscreened. All electrons are taken to have one mean free path λ, which isn't calculated. Correlations that make electrons heavier are left out."], "structure": {"cell": {"a": 3.356, "c": 8.397}, "sites": [["Sc", "1a", 0, 0, 0], ["Sc", "1b", 0.5, 0.5, 0.4864], ["Cu", "1a", 0, 0, 0.3206], ["Cu", "1a", 0, 0, 0.6504], ["Cu", "1b", 0.5, 0.5, 0.1709], ["Au", "1b", 0.5, 0.5, 0.8236]], "relaxed_in": "r²SCAN", "starting_structure": "a calculated one from the Open Quantum Materials Database"}, "values": {"plasma_frequency_eV": 4.23, "rms_fermi_velocity_1e5_m_per_s": 5.64, "resistivity_times_mean_free_path_1e-16_ohm_m2": 16.3, "lowest_plasma_frequency_eV": 3.43, "highest_plasma_frequency_eV": 4.58, "resistivity_times_mean_free_path_along_best_axis_1e-16_ohm_m2": 14.3, "resistivity_times_mean_free_path_along_worst_axis_1e-16_ohm_m2": 22.4}, "ground_state": {"method": "r²SCAN", "program": "dft", "energy_above_hull_meV_per_atom": 30, "magnetic_order": "none"}, "notes_on_the_results": {"notes": ["The plasma frequency is 4.58 eV in the ab plane and 3.43 along c, with a root mean square of 4.23. On their own k-mesh, these sums have 0.34 states per eV and atom at the Fermi level.", "The resistivity times λ is 14.3 × 10⁻¹⁶ Ω m² in the ab plane and 22.4 along c, with a harmonic mean of 16.3."]}, "run_times": {"this_property": ["r²SCAN single point with band energies, 4 runs (6 atoms, 432 k-points): from 17 s (bands at 90 k-points) to 35 s (bands at 320 k-points) on 4 vCPUs (AMD EPYC), summing to 1.9 min.", "r²SCAN single point with band energies (6 atoms, 432 k-points, bands at 495 k-points): 13 s on 16 vCPUs (AMD EPYC).", "BoltzTraP2, band interpolation and Boltzmann transport, 3 runs (6 atoms, 3 bands): from 5 s (495 irreducible k-points) to 7 s (216 irreducible k-points) on 4 vCPUs (AMD EPYC), summing to 19 s.", "Together these used 12 vCPU-minutes."]}}